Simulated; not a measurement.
{"material": "amorphous Sb₂₇In₉Se₅₄S₁₀", "family": "infrared chalcogenide glasses", "design": {"base": "Se", "second": "S", "second_percent": 10, "third": "Sb", "third_percent": 27, "fourth": "In", "fourth_percent": 9}, "nominal_atomic_percent": {"In": 9.0, "S": 10.0, "Sb": 27.0, "Se": 54.0}, "method": "A learned potential (a NEP) made 4 melts of about 100 atoms at 1400 K. The DFT code then cooled them on r²SCAN+rVV10's own forces, from 1200 to 300 K at 14 K/ps under 0.3 GPa, at Γ, with large-core PAW datasets, a cutoff of 300 eV, a smearing of 0.15 eV, steps of 7 fs and a loose convergence of the electrons. It then relaxed the atoms and the volume at 0 K, with its usual datasets. The load was chosen to bring six trial glasses near their measured densities when a learned potential cooled them. So fast a quench leaves more disorder than a real glass has, and the composition may really crystallise or unmix. The DFT code calculated the cells in r²SCAN+rVV10 at Γ, without spin. A cell counts as relaxed if no force is over 0.15 eV/Å. A learned potential proposes how the ions follow a strain or a field, and directions in which it slides are pinned. That can leave one cell's modulus a fifth too high. The moduli are Voigt's averages, an upper bound. Neighbours are counted within 0.4 Å of the sum of their covalent radii but not across four-membered rings, and their means are over the atoms. The mean bond length averages each kind of bond's median. The formation energy is from the elements' crystals, in the same build and at the same cutoff but on their own k-meshes, with no correction. The electrons' responses are plain r²SCAN's. ε∞ and the Born charges are by perturbation theory, on a shifted 2×2×2 mesh. The spectrum is the DFT code's, of independent electrons on a 2×2×2 mesh, with the empty bands raised by HSE06's shift. Tauc's line is fitted where α is 100,000 to 400,000 per cm. The index is at 1550 nm, from that spectrum alone. The index leaves out the defects' absorption, below the Tauc gap or under 0.25 eV in r²SCAN. From that cut up to the foot of the range of Tauc's fit, or to 0.2 eV above the cut if that is higher, ε₂ is capped by a curve of Tauc's form, (1 − cut/E)², which is scaled to meet the spectrum there, so that ε₂ falls to zero with no step. That shape is a choice. The index's standard error holds the cut and the cap still. A nearly gapless cell's index can be a fifth from the others'. In plain r²SCAN the mean gap of the cells is 1.42 eV at Γ, but 1.35 eV on the spectrum's mesh, so a gap at Γ can overstate a cell's band gap.", "check_against_measurements": "None of these values has been checked against measurements.", "density_g_per_cm3": {"mean": 4.942, "standard_error": 0.028, "cells": 4}, "youngs_modulus_gpa": null, "refractive_index": {"mean": 2.953, "standard_error": 0.029, "cells": 4}, "static_dielectric_constant": {"mean": 21.548, "standard_error": 1.777, "cells": 4}, "tauc_gap_ev": {"mean": 1.626, "standard_error": 0.031, "cells": 4}, "mean_coordination": {"mean": 2.685, "standard_error": 0.026, "cells": 4}, "mean_bond_length_angstrom": {"mean": 2.592, "standard_error": 0.003, "cells": 4}, "formation_energy_ev_per_atom": {"mean": -0.256, "standard_error": 0.003, "cells": 4}, "reuss_lower_bound_on_youngs_modulus_gpa": null, "neighbours": {"In": {"S": {"number": 0.5, "median_distance_angstrom": 2.507}, "Se": {"number": 3.75, "median_distance_angstrom": 2.63}}, "S": {"In": {"number": 0.45, "median_distance_angstrom": 2.507}, "Sb": {"number": 1.675, "median_distance_angstrom": 2.493}, "Se": {"number": 0.15, "median_distance_angstrom": 2.215}}, "Sb": {"S": {"number": 0.62, "median_distance_angstrom": 2.493}, "Se": {"number": 2.565, "median_distance_angstrom": 2.635}}, "Se": {"In": {"number": 0.625, "median_distance_angstrom": 2.63}, "S": {"number": 0.028, "median_distance_angstrom": 2.215}, "Sb": {"number": 1.282, "median_distance_angstrom": 2.635}, "Se": {"number": 0.315, "median_distance_angstrom": 2.387}}}, "spectrum": {"note": "Near and below the gap it includes the defect states that so fast a quench leaves. There one cell's transition can dominate, and so coarse a mesh can exaggerate it.", "photon_energy_ev": [0.6, 1.1, 1.6, 2.1, 2.6, 3.1, 3.6, 4.1, 4.6], "epsilon_2": [0.0, 0.0, 0.002, 2.351, 6.465, 10.019, 11.913, 12.154, 11.003]}, "each_cells_hse06_gap_between_levels_at_gamma_ev": [1.956, 1.721, 1.875, 1.816], "hse06_shift_of_the_spectrum_ev": 0.439, "each_cells_refractive_index": [2.871, 2.963, 3.008, 2.968], "notes_on_the_results": {"why_null": "Values of youngs_modulus_gpa and reuss_lower_bound_on_youngs_modulus_gpa that aren't known to be sound are left out.", "remarks": ["HSE06's highest filled and lowest empty levels at Γ may be a defect's.", "HSE06's shift is how much further apart it puts the six levels on each side of the gap, on average, than r²SCAN does.", "Tauc's line is fitted to the cells' mean r²SCAN spectrum of independent electrons, raised by HSE06's shift, where α is 100,000 to 400,000 cm⁻¹.", "The cells that have a spectrum have a mean density of 4.942 g/cm³.", "The index depends on the place and the shape of its cut. With a linear ramp from 0.2 eV below the cut to 0.2 eV above it, in place of the cap, it would be 2.953."]}, "run_times": ["melt and quench on a learned NEP in LAMMPS, and an anneal on PET-MAD-S 1.6, of which only 4 hot melts are used here, 6 runs (100 atoms): 934 to 1,759 s each on 4 vCPUs (AMD EPYC).", "r²SCAN+rVV10 dynamics in the DFT code, for one of a quench's four stages, 16 runs (100 atoms): 276 to 426 s each on one H100.", "r²SCAN+rVV10 relaxation, 4 runs (100 atoms): 87 to 178 s each on 8 vCPUs (Intel Xeon).", "r²SCAN optical spectrum and HSE06 levels in the DFT code, 4 runs (100 atoms): 294 to 357 s each on 16 vCPUs (Intel Xeon).", "r²SCAN+rVV10 elastic constants in the DFT code, with the ions' moves proposed by the learned potential PET-MAD-S 1.6, 4 runs (100 atoms): 165 to 339 s each on 16 vCPUs (AMD EPYC).", "r²SCAN response to a field in the DFT code, 4 runs (100 atoms): 21 to 35 s each on one H100.", "r²SCAN+rVV10 force constants in the DFT code, along moves proposed by the learned potential PET-MAD-S 1.6, 4 runs (100 atoms): 97 to 196 s each on 16 vCPUs (AMD EPYC)."]}